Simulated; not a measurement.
{"formula": "CaLaRhAu", "space_group": "Amm2", "property": "Mössbauer parameters", "of": {"nucleus": "197Au"}, "method": {"name": "r²SCAN", "program": "dft", "known_error": "Those of linear gold(I) were 11 to 38% too small, and those of square-planar gold(III) up to 1.9 mm/s off, most of all where the measured one is near zero."}, "notes": ["Spin–orbit coupling is left out, which can move the gradients at and beside Au. In our tests it moved some heavy elements' by next to nothing, and Bi's in Bi₂Se₃ by over half.", "The line was fitted to shifts from −1.47 to +2.45 mm/s, so one outside that range may be further off."], "structure": {"cell": {"a": 4.226, "b": 4.009, "c": 11.547}, "sites": [["Ca", "2a", 0, 0, 0], ["La", "2b", 0.5, 0, 0.2797], ["Rh", "2a", 0, 0, 0.7302], ["Au", "2b", 0.5, 0, 0.5614]], "relaxed_in": "r²SCAN", "starting_structure": "a calculated one from the Alexandria database"}, "values": {"sites": {"Au": {"isomer_shift_mm_per_s": null, "quadrupole_splitting_mm_per_s": 1.71, "Vzz_1e21_V_per_m2": 15.6, "asymmetry": 0.46, "Vzz_axis": "along b"}}}, "ground_state": {"method": "r²SCAN", "program": "dft", "energy_above_hull_meV_per_atom": 54, "magnetic_order": "none"}, "notes_on_the_results": {"notes": ["The parameters are for atoms at rest. Velocities are for the γ ray of 77.3 keV. The splitting has the sign of eQVzz, for the ground level's tabulated quadrupole moment Q of +547 mb (Stone, IAEA, INDC(NDS)-0833, 2021).", "At Au the isomer shift comes out as +7.30 mm/s.", "By Löwdin's projections in the DFT code, Au's d orbitals hold 9.65 electrons, and dxy + dx²−y² − (dxz + dyz)/2 − dz² is −0.01, with z along the axis of Vzz. These counts move charge from anions to cations, so they compare only between sites with like neighbours, and to about 0.03 electron. A positive imbalance makes Vzz more positive, but uneven p orbitals, which aren't counted, often outweigh it.", "The isomer shift is against a source in Pt, from the density at the nucleus by a straight line that is fitted to the measured shifts of 12 sites. It misses those by nearly a fifth of their range, so the shift isn't given as a value."]}, "run_times": {"this_property": ["r²SCAN single point with electric field gradients (4 atoms, 10,200 k-points): 79 s on 16 vCPUs (Intel Xeon).", "r²SCAN single point with electric field gradients on a coarser k-mesh as a check (4 atoms, 3,822 k-points): 59 s on 4 vCPUs (Intel Xeon).", "r²SCAN single point (4 atoms, 2,112 k-points): 52 s on 4 vCPUs (AMD EPYC).", "Together these used 28 vCPU-minutes."]}}